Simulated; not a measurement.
{"formula": "LaMg6Sn6", "space_group": "Immm", "property": "Mössbauer parameters", "of": {"nucleus": "119Sn"}, "method": {"name": "r²SCAN", "program": "dft", "known_error": "In our tests its isomer shifts missed 27 measured ones by 0.12 mm/s on average, and its splittings were typically a quarter off, and too large for tin(II)."}, "notes": ["The parameters are for atoms at rest. Velocities are for the γ ray of 23.87 keV. The splitting has the sign of eQVzz, for the excited level's tabulated quadrupole moment Q of −132 mb (Stone, IAEA, INDC(NDS)-0833, 2021). A site's number counts its element's sites in the structure's order.", "The isomer shift is against CaSnO₃ or SnO₂, from the density at the nucleus by a straight line that is fitted to the measured shifts of 27 sites. How well it ranks similar crystals hasn't been tested.", "Spin–orbit coupling is left out, which can move the gradients at and beside Sn. In our tests it moved some heavy elements' by next to nothing, and Bi's in Bi₂Se₃ by over half.", "Where the asymmetry is near 1, the signs and Vzz's axis say little.", "The remaining notes are on the crystal's structure and ground state.", "r²SCAN puts grey tin, the reference for Sn, about 0.1 eV per atom too far below white tin, the metal (against the real difference in Mehl et al., arXiv:2010.07168). So a metal's formation energy can be about 0.1 eV too high for each Sn atom, as our fit to measured intermetallics also finds, with a wide scatter. That changes its energy above the hull only where elemental Sn is a competing phase."], "values": {"sites": {"Sn1": {"isomer_shift_mm_per_s": 2.23, "quadrupole_splitting_mm_per_s": 0.46, "Vzz_1e21_V_per_m2": -5.43, "asymmetry": 0.44, "Vzz_axis": "along b (towards a neighbouring Sn)"}, "Sn2": {"isomer_shift_mm_per_s": 2.21, "quadrupole_splitting_mm_per_s": -2.24, "Vzz_1e21_V_per_m2": 27.0, "asymmetry": 0.13, "Vzz_axis": "along a"}, "Sn3": {"isomer_shift_mm_per_s": 2.23, "quadrupole_splitting_mm_per_s": 1.28, "Vzz_1e21_V_per_m2": -13.7, "asymmetry": 0.9, "Vzz_axis": "along b"}}, "mean_isomer_shift_mm_per_s": 2.22}, "structure": {"cell": {"a": 6.343, "b": 9.353, "c": 10.949}, "sites": [["La", "2a", 0, 0, 0], ["Mg", "4h", 0, 0.216, 0.5], ["Mg", "8k", 0.25, 0.25, 0.25], ["Sn", "4g", 0, 0.3469, 0], ["Sn", "4i", 0, 0, 0.3057], ["Sn", "4j", 0.5, 0, 0.142]], "relaxed_in": "r²SCAN", "starting_structure": "a calculated one from the Alexandria database"}, "ground_state": {"method": "r²SCAN", "program": "dft", "energy_above_hull_meV_per_atom": 108, "magnetic_order": "none"}, "notes_on_the_results": {"notes": ["By Löwdin's projections, Sn1's valence shell holds 1.63 s and 3.30 p electrons, of which the p orbital along the axis of Vzz holds 0.97 electrons, and the two across it 1.17 each on average; Sn2's valence shell holds 1.71 s and 3.63 p electrons, of which the p orbital along the axis of Vzz holds 0.93 electrons, and the two across it 1.35 each on average; Sn3's valence shell holds 1.69 s and 3.43 p electrons, of which the p orbital along the axis of Vzz holds 1.43 electrons, and the two across it 1.00 each on average. These counts move charge from anions to cations, so they compare only between sites with like neighbours, and to about 0.03 electron. In our tests such counts followed large changes of a gradient, but not always those of about 10%. In a few test crystals an s electron was worth about +3.6 mm/s of shift, and a p electron −0.4."]}, "run_times": {"this_property": ["r²SCAN single point with electric field gradients, 2 runs (13 atoms): 7 s (288 k-points) and 11 s (576 k-points) on 16 vCPUs (AMD EPYC).", "r²SCAN single point (13 atoms, 288 k-points): 14 s on 16 vCPUs (Intel Xeon).", "Together these used 8.5 vCPU-minutes."]}}